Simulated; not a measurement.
{"formula": "Nb3Ni2Si", "space_group": "Fd-3m", "property": "optical response and colour of a metal", "method": {"name": "r²SCAN", "program": "dft", "known_error": "In our tests on 21 metals, its reflectance near 633 nm missed the measured one by 4 percentage points in the median, but by 19 to 28 in copper, TiN and AuAl₂, and in an earlier test by 38 in VN."}, "notes": ["The spectrum is that of independent particles, without local fields or spin–orbit coupling. The free electrons' damping isn't calculated, but taken as 0.1 eV. The transitions between bands are smeared by 0.1 eV, and their lifetimes, which would smooth peaks and dips, are left out.", "A reflectance is a flat surface's at normal incidence, and the colour is that of its mirror reflection in daylight. They and ε are means over polarisations. The film is free-standing and has that mean ε, and the sunlight is AM1.5G. The sphere is far smaller than the wavelength, and a value for a range is a mean over photon energy.", "The lowest plasmon is taken as the first energy at which ε₁ rises through zero with an ε₂ under 2, or under 5 if that zero is sharp. The strongest peak of energy loss can lie far higher. Over 8 eV ε₁ often grazes zero, so the plasmon can be many eV wide, and another zero could have counted. Its energy hasn't been tested against measurement."], "structure": {"origin_choice": 2, "cell": {"a": 11.153}, "sites": [["Nb", "48f", 0.4212, 0.125, 0.125], ["Ni", "32e", 0.2071, 0.2071, 0.2071], ["Si", "16c", 0, 0, 0]], "relaxed_in": "r²SCAN", "starting_structure": "a calculated one from the Materials Project"}, "values": {"unscreened_plasma_energy_of_free_electrons_eV": 1.71, "lowest_plasmon_eV": 20.09, "interband_onset_eV": null, "reflectance_percent": {"450 nm": 54, "550 nm": 54, "633 nm": 56, "650 nm": 57}, "permittivity_at_633_nm": {"ε1": 0.35, "ε2": 23}, "interband_ε2": {"0.5 eV": 113, "0.75 eV": 91, "1 eV": 61, "1.25 eV": 38, "1.5 eV": 28, "2 eV": 23, "3 eV": 19, "5 eV": 11}, "colour_CIELAB": {"L*": 79, "a*": 1, "b*": 0, "C*": 1}, "sunlight_absorbed_by_an_opaque_piece_percent": 38, "daylight_through_a_10_nm_film_percent": 19, "absorption_of_a_small_sphere_in_water_um2_per_um3": {"400 to 700 nm": 12, "700 to 1350 nm": 4.3}, "mean_interband_ε2_from_800_to_2500_nm": 63}, "ground_state": {"method": "r²SCAN", "program": "dft", "energy_above_hull_meV_per_atom": 56, "magnetic_order": "none"}, "notes_on_the_results": {"notes": ["The mean ε₁ first rises through zero at 1.66 eV, but with an ε₂ of 25 that is too damped to count as a plasmon. The lowest zero that is sharp, or has little loss, is the plasmon at 20.09 eV.", "The mean ε₂ of the transitions between bands is already over 1 at 0.3 eV, the lowest energy that is looked at, so no onset is given. A clear window, in which it stays under 1 just above the plasmon, is looked for only where the plasmon lies under 5 eV.", "The absorption of a small sphere of it in water has no strong, clear peak between 0.5 and 5 eV, but rises to 49 μm² per μm³ by 5 eV. The sphere's plasmon needs ε₁ near −3.5 and a small ε₂."]}, "run_times": {"this_property": ["r²SCAN single point with independent-particle optics (24 atoms, 6×6×6 k-mesh, 206 empty bands): 38 min on 4 vCPUs (AMD EPYC)."]}}